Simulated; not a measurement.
{"formula": "Ta5W3", "space_group": "Cmmm", "property": "orbital make-up of the electronic states", "method": {"name": "r²SCAN, with Löwdin's projections of the states", "program": "our DFT code", "known_error": "In our tests on 61 crystals, our DFT code and VASP agreed within 0.05 eV on a centre and 1 point on a share nine times in ten, but another choice of orbitals often changes a share by 10 to 60% of itself, and typically moves a centre by 0.1 eV, or by 0.3 for an early metal's d and 0.7 for a metal's p."}, "notes": ["Our DFT code projects the states on free atoms' orbitals, made orthogonal by Löwdin's method, and our own script averages over energy, so counts and shares are approximate.", "A shell's centre is the mean energy of the middle 80% of its filled states, over all its element's atoms, and its marks are the means around their 10% and 90% points. Its count includes its share of the bonds, so a formally empty shell has one too.", "Energies are from the Fermi level, and states are counted down to −17 eV. A shell may have gaps between its marks, so its centre is a mean and needn't be a level. Weight in a distant band can pull a mark far out, and the centre too.", "Densities of states are of both spins, and are converged to about 5%, except beside narrow peaks and in dips. Those at the Fermi level are averaged over about 0.1 eV, so beside a steep edge they take in its tail.", "The rest of the states lies in shells that aren't named, such as most elements' outer s, or in no orbital, as between the atoms. Most metals' empty p shells aren't projected on, so their neighbours' counts and shares take in part of that weight.", "These states are calculated without spin–orbit coupling, which would split Ta 5d and W 5d."], "structure": {"cell": {"a": 6.493, "b": 9.155, "c": 4.596}, "sites": [["Ta", "2a", 0, 0, 0], ["Ta", "4e", 0.25, 0.25, 0], ["Ta", "4h", 0.2545, 0, 0.5], ["W", "2b", 0.5, 0, 0], ["W", "4j", 0, 0.2479, 0.5]], "relaxed_in": "r²SCAN", "starting_structure": "a calculated one from the Alexandria database"}, "values": {"filled_shells": {"Ta 5d": {"electrons_per_atom": 4.0, "centre_eV": -2.02, "lower_mark_eV": -4.2, "upper_mark_eV": -0.4}, "W 5d": {"electrons_per_atom": 5.0, "centre_eV": -2.02, "lower_mark_eV": -4.1, "upper_mark_eV": -0.5}}, "states_at_the_fermi_level_per_eV_per_atom": 0.89, "mean_states_per_eV_per_atom_in_ranges_from_the_fermi_level": {"−1.5 to 0 eV": 1.27, "−0.3 to 0 eV": 0.93, "0 to 0.3 eV": 0.83, "0 to 1.5 eV": 0.45}, "shares_at_the_fermi_level_percent": {"Ta 5d": 55, "W 5d": 31, "the rest": 14}, "states_at_the_fermi_level_per_eV_per_atom_of_its_element": {"Ta 5d": 0.79, "W 5d": 0.74}}, "ground_state": {"method": "r²SCAN", "program": "our DFT code", "energy_above_hull_meV_per_atom": 20, "magnetic_order": "none"}, "notes_on_the_results": {"notes": ["Within 1.5 eV of the Fermi level the density of states, per eV and atom and averaged over about 0.1 eV, is highest (1.66) at −0.75 eV. It stays above half of that from −2.23 to +0.18 eV, which reaches beyond those 1.5 eV. Within 1.5 eV of the Fermi level it is lowest (0.26) at +0.70 eV.", "The remaining notes are on the crystal's structure and ground state.", "Another structure of this formula, one from OQMD in space group P4/mmm, lies 18 meV per atom below the crystal."]}, "run_times": {"this_property": ["Our DFT code, r²SCAN single point with density of states (8 atoms, 392 k-points, 2,366-point k-mesh for the density of states): 19 s on 16 vCPUs (AMD EPYC)."]}}